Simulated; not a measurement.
{"step": "Ru(dmpd)2* + O* → Ru(CH3C(CH2)CHC(CH2)CH2)(dmpd)* + OH*", "abbreviations": {"dmpd": "2,4-dimethylpentadienyl, C7H11"}, "face": "Ru(10-15)", "about": "Part of a network of reactions for the thermal atomic layer deposition of Ru on itself. The slab was cut from the crystal at rev-vdW-DF2's lattice (a = 2.711, c = 4.276 Å), and is 7.2 Å thick, with its lowest 50% of atoms held. It has narrow (0001) terraces, between steps of both close-packed sorts. In rev-vdW-DF2's tests of this slab with Cl, CO and an adatom, a finer k-mesh than the energies' moved an energy of adsorption by up to 0.01 eV (0.6%), a wider cell (where the site was the same) by 0.01 eV (0.6%), and more held layers by 0.13 eV (7.0%), where the percentages are of those energies' mean size.", "method": "Plane-wave PAW DFT in our DFT code. rev-vdW-DF2 made the structures and vibrations, from starts that learned potentials proposed, and r²SCAN+rVV10, optB88-vdW and RPBE are single points on those structures. optB88-vdW is close kin to rev-vdW-DF2, so their agreement shows little, and RPBE has no dispersion, so it binds large fragments too weakly. A star marks what is adsorbed. Each fragment is alone in its cell on a clean face, where a film that grows is crowded and rough. Energies are electronic, with no zero-point energy unless they say so. The slab is Ru100, with its lowest 50 atoms held, in a cell of 1.69 nm² by 25 Å, with a dipole correction. Its k-mesh is 2×2 shifted for structures and 2×2 shifted for energies, which are extrapolated from a Gaussian smearing of 0.2 eV. Each energy had a search for lower electronic states. rev-vdW-DF2's also tested for a magnet, and the other methods have spin only where it found one. Wavenumbers are with the slab held still, so by the reduced mass the stretch of a bond to one of its atoms is too low, by up to about half where that atom is much the lighter. Reactants and products are each at their lowest found, and apart, from runs that aren't among those timed here. For a metal complex that any cycle doses, a whole silane, H2, O2, O3 and N2O, that is only among the forms in which it lands from the gas. Atoms count as bonded within 1.22 times the sum of their covalent radii plus 0.1 Å, and hollows of different stacking aren't told apart.", "search": "The learned potential PET-MAD began 18 scans and 40 guesses with the bonds half made, and refined the lowest, which it also tried at 24 other places. Another learned potential climbed from 32 copies of the lowest tops. DFT tried 3 of the lowest paths, and a lower one may exist. Moves between sites and conformers are taken to be faster than the step. One calculator jumped between all these structures, which is the likely cause of any warning on its trajectory's energy.", "known_errors": ["Against 15 barriers of small molecules on Ru, Rh, Ir and NiAl, derived from measurements (three are those of functionals that match molecular beams, one of them RPBE), the mean absolute error was 0.41 eV (46% of the mean size) in rev-vdW-DF2, 0.50 (55%) in r²SCAN+rVV10, 0.35 (39%) in optB88-vdW and 0.16 (18%) in RPBE. On average rev-vdW-DF2 put the 7 from the gas 0.56 eV (77%) too low, the 5 splittings on the surface 0.29 eV (31%) too low and the 3 recombinations 0.28 eV (22%) too high. In rev-vdW-DF2, 29 differences between them of over 0.2 eV (0.87 on average) were 58% off, and 86% had the right sign. So rev-vdW-DF2 missed our pass mark (0.2 eV and 25%, with differences under 50% off and 85% right in sign). RPBE met it. Trends between faces are barely tested. No measured case had a halogen, a precursor or a large ligand, or was on Mo or a silicide.", "In all 26 whole reactions that were checked against tabulated enthalpies (of metal halides, carbonyls and RuO₄), all four methods put the way from the gaseous precursor to the film too far uphill, by a mean 1.6 to 1.9 eV a molecule (47% to 57% of the mean size). Their spread doesn't show this error, and how it's shared among the steps is unknown.", "A random 162 steps were searched again on PET-MAD alone, about three times as hard and from another seed. In rev-vdW-DF2 its top was over 0.1 eV lower (about 14% of a typical barrier) in 24, and that much higher in 11. Only 10 of the lower ones were converged saddles that lead to the products, and those were at most 0.5 eV lower.", "As a test of the program alone, VASP made r²SCAN+rVV10 single points on the same structures for 1099 steps of smaller fragments without spin. Its barriers differed from our DFT code's by a mean 0.004 eV (0.6% of their mean size), and by at most 0.03."], "outcome": "The top is a saddle that was converged on DFT's forces, with a negative curvature along its mode. DFT relaxations from its two sides gave the structures before and after it. Those could stop at 0.05 eV/Å, so either may be a shelf and no true minimum.", "top_above_the_reactants_eV": {"rev-vdW-DF2": 2.24, "r²SCAN+rVV10": 2.35, "optB88-vdW": 2.25, "RPBE": 2.39, "range": "0.15 eV, 7% of their mean size (0.11 eV without RPBE)"}, "reaction_energy_eV": {"rev-vdW-DF2": -1.03, "r²SCAN+rVV10": -1.17, "optB88-vdW": -1.06, "RPBE": -1.22, "range": "0.19 eV, 17% of their mean size (0.14 eV without RPBE)", "signs": "agree"}, "rates": {"about": "By transition-state theory, at kT/h over the highest in free energy of the top and the two sides, with no tunnelling, diffusion or count of equivalent paths. Where two fragments meet, a constant is per site, and is to be multiplied by both coverages. The adsorbate's atoms vibrate harmonically on a rigid slab, with imaginary modes and those under 50 cm⁻¹ raised to that, which understates the entropy of what is loosely bound.", "°C": [200, 300, 400], "forward": {"rev-vdW-DF2_zero_point_change_to_the_top_eV": -0.18, "rev-vdW-DF2_prefactor_over_the_top_at_300_°C_per_s": "3.5e+12", "log10_rate_constant_per_s": {"rev-vdW-DF2": [-9.4, -5.5, -2.8], "r²SCAN+rVV10": [-10.6, -6.5, -3.6], "optB88-vdW": [-9.5, -5.6, -2.8], "RPBE": [-11.0, -6.8, -3.9], "range": [1.6, 1.3, 1.1], "range_without_RPBE": [1.2, 1.0, 0.8]}}, "backward": {"rev-vdW-DF2_zero_point_change_to_the_top_eV": -0.2, "rev-vdW-DF2_prefactor_over_the_top_at_300_°C_per_s": "2.2e+12", "log10_rate_constant_per_s": {"rev-vdW-DF2": [-20.4, -14.7, -10.6], "r²SCAN+rVV10": [-23.0, -16.8, -12.5], "optB88-vdW": [-20.8, -15.0, -11.0], "RPBE": [-24.0, -17.6, -13.2], "range": [3.6, 2.9, 2.6], "range_without_RPBE": [2.6, 2.1, 1.9]}}}, "in_rev-vdW-DF2": {"apart": {"Ru(dmpd)2*": "Ru to 5 Ru; C to 1 Ru (×6); H to 1 Ru (×2); C to 2 Ru", "O*": "O to 2 Ru", "Ru(CH3C(CH2)CHC(CH2)CH2)(dmpd)*": "Ru to 5 Ru; C to 2 Ru (×2); C to 1 Ru (×8)", "OH*": "O to 2 Ru"}, "along_the_path": {"before": {"eV_against_the_top_on_the_structures_mesh": -1.13, "parting_C34–H35_Å": 1.1, "forming_H35–O38_Å": 2.48, "bonded": "Ru to 5 Ru; C to 1 Ru (×2); C to 2 Ru (×2); H to 1 Ru (×2); C to 3 Ru; O to 2 Ru"}, "top": {"eV_against_the_top_on_the_structures_mesh": 0.0, "parting_C34–H35_Å": 1.45, "forming_H35–O38_Å": 1.23, "bonded": "Ru to 5 Ru; C to 1 Ru (×3); C to 2 Ru (×2); H to 1 Ru (×2); C to 3 Ru; O to 2 Ru"}, "after": {"eV_against_the_top_on_the_structures_mesh": -1.92, "parting_C34–H35_Å": 3.03, "forming_H35–O38_Å": 0.98, "bonded": "Ru to 5 Ru; C to 1 Ru (×6); C to 2 Ru; H to 1 Ru; O to 2 Ru"}}, "at_the_top": {"bonds_to_the_slab_Å": {"Ru1–Ru(s)": [2.7, 2.75, 2.88, 2.88, 3.0], "C12–Ru(s)": [2.18], "C13–Ru(s)": [2.15, 2.4], "C20–Ru(s)": [2.11, 2.38], "H21–Ru(s)": [1.98], "C30–Ru(s)": [2.22], "C31–Ru(s)": [2.2, 2.27, 2.41], "H33–Ru(s)": [1.98], "C34–Ru(s)": [2.5], "O38–Ru(s)": [1.96, 2.06]}, "own_bonds_Å": {"Ru1–C2": 2.23, "Ru1–C5": 2.21, "C2–C5": 1.42, "C5–C6": 1.51, "Ru1–C10": 2.25, "C5–C10": 1.44, "C10–C12": 1.46, "C12–C13": 1.45, "C12–C16": 1.52, "C20–H21": 1.15, "Ru1–C23": 2.27, "C20–C23": 1.49, "C23–C24": 1.52, "Ru1–C28": 2.22, "C23–C28": 1.44, "C28–C30": 1.48, "C30–C31": 1.49, "C31–H33": 1.15, "C30–C34": 1.49, "H35–O38": 1.23}, "bader_charge_e": -1.57, "bader_charges_e": {"Ru1": 0.36, "C2": -0.17, "C5": -0.06, "C6": 0.03, "C10": -0.09, "C12": -0.08, "C13": -0.26, "C16": 0.03, "C20": -0.25, "C23": -0.07, "C24": 0.03, "C28": -0.09, "C30": -0.06, "C31": -0.3, "C34": -0.29, "O38": -0.98}, "work_function_eV": {"clean": 4.87, "with_it": 3.97}, "d_band_centre_of_the_bonded_atoms_when_clean_eV": -1.42, "largest_move_of_a_slab_atom_Å": 0.15, "wavenumbers_cm-1": "1575i 54 62 87 104 109 126 139 152 163 175 182 189 217 223 233 235 253 272 279 288 291 308 326 331 339 351 365 394 403 421 441 456 463 480 507 512 525 559 565 587 606 650 662 679 734 809 812 846 852 874 883 917 931 962 963 971 975 983 989 999 1001 1014 1034 1055 1070 1084 1127 1150 1175 1184 1225 1227 1261 1294 1300 1331 1338 1341 1346 1350 1355 1368 1382 1406 1410 1420 1421 1427 1439 1442 1449 1459 2414 2500 2674 2674 2717 2875 2887 2901 2912 2913 2929 2942 2962 2972 2973 3005 3009 3014 3045 3062 3068", "structure_Å": "Ru1 0.00 0.00 1.04; C2 -0.09 -2.11 1.75; H3 0.61 -2.66 1.10; H4 -1.03 -2.64 1.92; C5 0.35 -1.28 2.81; C6 -0.42 -1.35 4.11; H7 -0.07 -0.63 4.86; H8 -0.26 -2.36 4.54; H9 -1.51 -1.24 3.97; C10 1.50 -0.42 2.67; H11 1.55 0.36 3.42; C12 2.82 -0.70 2.11; C13 3.14 -2.04 1.67; H14 2.40 -2.82 1.91; H15 4.19 -2.34 1.93; C16 3.94 0.17 2.65; H17 3.70 1.24 2.57; H18 4.88 0.00 2.11; H19 4.10 -0.07 3.72; C20 0.50 2.78 1.70; H21 0.13 3.85 1.85; H22 1.46 2.83 2.25; C23 -0.38 1.79 2.38; C24 -0.22 1.91 3.89; H25 -0.61 2.91 4.16; H26 0.82 1.88 4.24; H27 -0.81 1.18 4.45; C28 -1.62 1.18 1.97; H29 -1.95 0.46 2.73; C30 -2.85 1.73 1.36; C31 -3.99 0.79 1.31; H32 -3.79 -0.19 1.84; H33 -4.94 1.26 1.77; C34 -3.21 3.17 1.43; H35 -2.40 4.25 0.89; H36 -2.86 3.65 2.37; H37 -4.32 3.30 1.46; O38 -1.54 5.12 0.88; Ru(s) -0.60 0.94 -1.48; Ru(s) 0.71 -1.45 -1.49; Ru(s) -1.87 -1.33 -0.71; Ru(s) 1.34 2.05 -0.10; Ru(s) 2.63 -0.45 -0.05; Ru(s) 4.07 -2.78 -0.13; Ru(s) 0.10 4.32 -0.08; Ru(s) -3.22 1.06 -0.72; Ru(s) -5.78 1.20 -0.01; Ru(s) -4.42 -1.19 0.00; Ru(s) -4.45 3.47 -0.72; Ru(s) -1.22 6.78 -0.12"}}, "notes": ["Whatever has over nine atoms other than H is in a wider cell than the rest. Each energy is taken against its own cell's clean slab."], "run_times": ["a search for a fragment's poses with the learned potential PET-MAD (137 atoms): 2,494 s on 16 vCPUs (Intel Xeon).", "a search for a step's saddles with the learned potential PET-MAD (138 atoms): 3,759 s on 16 vCPUs (Intel Xeon).", "rev-vdW-DF2 search for a saddle and its ends in our DFT code, with the learned potential PET-MAD choosing the steps, 2 runs (138 atoms): 3,652 to 7,089 s each on 16 vCPUs (AMD EPYC, Intel Xeon).", "rev-vdW-DF2 relaxation of a slab in our DFT code (100 atoms): 60 s on 16 vCPUs (AMD EPYC).", "rev-vdW-DF2 single point on a slab in our DFT code, with a search for lower electronic states, 3 runs (100 to 138 atoms): 44 to 722 s each on 16 vCPUs (AMD EPYC).", "r²SCAN+rVV10 single point on a slab in our DFT code, with a search for lower electronic states, 2 runs (100 to 138 atoms): 226 to 660 s each on 16 vCPUs (AMD EPYC, Intel Xeon).", "optB88-vdW single point on a slab in our DFT code, with a search for lower electronic states, 2 runs (100 to 138 atoms): 54 to 93 s each on 16 vCPUs (AMD EPYC).", "RPBE single point on a slab in our DFT code, with a search for lower electronic states, 2 runs (100 to 138 atoms): 59 to 74 s each on 16 vCPUs (AMD EPYC, Intel Xeon).", "searches for saddles and their ends with a learned potential, and not DFT (138 atoms): 22 s on one shared H100.", "rev-vdW-DF2 force constants of an adsorbate by finite differences in our DFT code, 7 runs (138 atoms): 1,041 to 4,530 s each on 16 vCPUs (AMD EPYC, Intel Xeon)."]}